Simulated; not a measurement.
{"formula": "HfPd3", "space_group": "P6_3/mmc", "property": "relaxed structure and ground state", "method": {"name": "r²SCAN0", "program": "dft", "in_general": "The crystal is relaxed with density functional theory in a plane-wave PAW code, using r²SCAN0, a hybrid of r²SCAN with a quarter of exact exchange, with spin. DFT starts from a learned potential's guess (PET-MAD or PET-OMat) where that lies near the starting structure, and from the starting structure too where the guess goes far. A few collinear magnetic orders are tried wherever a moment survives, and the relaxation keeps the starting symmetry unless such an order lowers it. All this is at 0 K, for perfectly ordered crystals, without zero-point energy, spin–orbit coupling, a Hubbard U or long-range dispersion forces. Here r²SCAN relaxes each crystal first and searches its magnetic orders. r²SCAN0 then relaxes it again on a coarser k-mesh, and its energy is corrected to the usual mesh by the change that r²SCAN shows between the two. In HSE06, where we tested it, that leaves an error of about 2 meV per atom in an insulator, and up to 20 in a metal. Where both functionals give a crystal no moments and a gap of over 0.15 eV, and r²SCAN shows that the coarser mesh displaces its structure, that is corrected in the same way."}, "notes": ["r²SCAN0 began from r²SCAN's result, and ran on a coarser k-mesh. Its energy is corrected to the usual mesh by the change that r²SCAN shows between the two, which in a metal leaves it uncertain by 5 to 20 meV per atom."], "values": {"volume_Å3_per_atom": 15.57, "density_g_per_cm3": 13.27, "formation_energy_eV_per_atom": -1.04, "band_gap_eV": 0.0, "magnetic_order": "none"}, "structure": {"cell": {"a": 5.594, "c": 9.195}, "sites": [["Hf", "2a", 0, 0, 0], ["Hf", "2c", "1/3", "2/3", 0.25], ["Pd", "6g", 0.5, 0, 0], ["Pd", "6h", 0.8308, 0.6616, 0.25]], "relaxed_in": "r²SCAN0", "starting_structure": "a measured one from the Crystallography Open Database", "before_relaxation": {"space_group": "P6_3/mmc", "cell": {"a": 5.595, "c": 9.192}, "sites": [["Hf", "2a", 0, 0, 0], ["Hf", "2c", "1/3", "2/3", 0.25], ["Pd", "6g", 0.5, 0, 0], ["Pd", "6h", 0.833, 0.666, 0.25]]}}, "measured": ["Measured at an unlisted temperature: a = 5.595 Å and c = 9.192 Å (Transactions of the Metallurgical Society of AIME 215, 976, 1959; COD 1523506). The relaxed volume is the same. In the measured cell, the relaxed fractional coordinates put every atom within 0.03 Å of its measured place."], "notes_on_the_results": {"notes": ["Relaxed HfPd₃: space group P6_3/mmc, 16 atoms in the primitive cell, 15.57 Å³ per atom, 13.27 g/cm³", "Neighbours: Hf1 has 12 Pd (6 at 2.80 and 6 at 2.82 Å) [cuboctahedron]. Hf2 has 12 Pd (6 at 2.80 and 6 at 2.81 Å) [anticuboctahedron]. Pd1 has 8 Pd at 2.80 Å and 4 Hf (2 at 2.80 and 2 at 2.81 Å) [cuboctahedron]. Pd2 has 8 Pd (2 at 2.75, 4 at 2.80 and 2 at 2.84 Å) and 4 Hf (2 at 2.80 and 2 at 2.82 Å) [anticuboctahedron]. The shortest Hf–Hf distance is 3.96 Å.", "Formation energy: −1.040 eV per atom, from hcp Hf (space group P6_3/mmc) and fcc Pd (space group Fm-3m, ferromagnetic in the lowest state that our search found in r²SCAN0, unlike the real metal).", "Magnetism: no moments. No lower state with moments came from a search in r²SCAN, or from a start with high spins in r²SCAN0.", "r²SCAN had relaxed the crystal to 15.78 Å³ per atom.", "Band gap (r²SCAN0): none, so it is a metal."]}, "run_times": {"this_calculation": ["r²SCAN single point, 7 runs (16 atoms): from 10 s (75 k-points) to 36 s (486 k-points) on 4 vCPUs, summing to 2.7 min.", "r²SCAN relaxation (16 atoms, 196 k-points, 5 steps): 11 s on 16 vCPUs (AMD EPYC).", "r²SCAN0 single point, 3 runs (16 atoms, 75 k-points): from 77 s to 2.0 min (spin-polarised) on 32 vCPUs, summing to 4.9 min.", "r²SCAN0 relaxation (16 atoms, 75 k-points, 5 steps): 3.0 min on 32 vCPUs (AMD EPYC).", "Together these used 4.5 vCPU-hours."]}}